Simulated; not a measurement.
{"material": "amorphous Si₅₇Al₄₃ oxynitride with 37% N", "family": "silicate glasses and oxynitrides", "design": {"base": "Al", "second": "Si", "second_percent": 57, "third": null, "third_percent": 0, "fourth": null, "fourth_percent": 0, "nitrogen": 37}, "nominal_atomic_percent": {"Al": 17.16, "N": 22.24, "O": 37.86, "Si": 22.74}, "method": "One cell of this glass, which learned potentials quenched from the melt and DFT then relaxed. One cell's values scatter about the glass's. Springs kept the hot anions from pairing. So fast a quench leaves more disorder than a real glass has, and the composition may really crystallise or unmix. VASP then calculated the cells in r²SCAN+rVV10 at one k-point, without spin. A cell counts as relaxed if no force is over 0.15 eV/Å. A learned potential proposes how the ions follow a strain or a field, and directions in which it slides are pinned. That can leave one cell's modulus a fifth too high. The moduli are Voigt's averages, an upper bound. Neighbours are counted within 1.32 times the cation's usual distance to its three nearest anions, and their means are over the cations. The mean bond length averages each kind of bond's median. The formation energy is from the elements' crystals and molecules, whose runs had their own cutoff and k-meshes, with no correction. The electrons' responses are plain r²SCAN's. The spectrum is of independent electrons on a finer mesh, with the empty bands raised by HSE06's shift. Tauc's line is fitted where α is 30,000 to 200,000 per cm, and no gap is given where it ends well below the cells' lowest transitions. The index is at 633 nm, from ε∞ in a finite field, with that spectrum's dispersion.", "check_against_measurements": {"summary": "Against measurements on dense films and bulk glasses of oxides and oxynitrides, this method's mean error, and its root-mean-square error in a change, were: density 1% low and 5% (45 cases); Young's modulus 18% low and 21% (29 cases); index 1% high and 3% (34 cases); dielectric constant κ 3% low and 37% (76 cases); Tauc gap 13% low and 23% (31 cases, and 1 with no value). Over amorphous materials of all sorts, they were 1% high and 2% for 50 bond lengths, and 1% high and 13% for 53 coordination numbers. No formation energy or thermal conductivity was compared.", "properties": {"density": {"bar": "met", "least_change_taken_as_resolved": "12%"}, "Young's modulus": {"bar": "missed, with an error in a change of 21% (23% among films), against a bar of 11% and 64% for predicting no change", "least_change_taken_as_resolved": "26%"}, "refractive index": {"bar": "missed, with an error in a change of 4.1% among films, against a bar of 3.5% and 19% for predicting no change", "least_change_taken_as_resolved": "7%"}, "dielectric constant κ": {"bar": "missed, with an error in a change of 37% (45% among films), against a bar of 15% and 90% for predicting no change", "least_change_taken_as_resolved": "57%"}, "Tauc gap": {"bar": "missed, with an error in a change of 23%, against a bar of 9% and 39% for predicting no change", "least_change_taken_as_resolved": "26%"}, "mean bond length": {"bar": "missed, with an error in a change of 2.7% among films, against a bar of 2% and 22% for predicting no change", "least_change_taken_as_resolved": "4%"}, "mean coordination number": {"bar": "missed, with an error in a change of 13% (15% among films), against a bar of 10% and 69% for predicting no change", "least_change_taken_as_resolved": "17%"}}}, "atoms_in_the_cell": {"Al": 17, "N": 23, "O": 39, "Si": 24}, "density_g_per_cm3": 2.85, "youngs_modulus_gpa": 158.787, "mean_coordination": 4.098, "mean_bond_length_angstrom": 1.748, "formation_energy_ev_per_atom": -2.284, "static_dielectric_constant": 7.203, "refractive_index": 1.748, "tauc_gap_ev": 5.524, "bulk_modulus_gpa": 109.182, "shear_modulus_gpa": 63.13, "electronic_dielectric_constant": 2.995, "hse06_gap_between_levels_at_gamma_ev": 4.611, "failures": [], "structure_from_the_learned_potential": {"cubic_cell_side_angstrom": 10.668, "positions_angstrom": {"Al": [[2.881, 8.466, 0.349], [10.421, 7.019, 6.205], [10.472, 3.024, 4.564], [3.656, 5.11, 7.277], [0.211, 9.878, 6.905], [2.996, 3.13, 9.069], [5.914, 4.827, 8.93], [3.993, 0.749, 0.742], [7.692, 1.067, 0.799], [10.649, 9.964, 1.373], [7.479, 6.246, 4.981], [8.051, 8.798, 0.067], [5.84, 3.435, 0.77], [3.405, 10.426, 5.781], [7.711, 2.271, 8.63], [2.73, 9.285, 2.783], [2.369, 2.679, 5.883]], "N": [[6.366, 3.155, 9.605], [3.97, 9.614, 1.42], [3.085, 8.734, 6.422], [6.39, 0.956, 8.308], [6.228, 9.073, 10.588], [5.786, 1.364, 0.649], [3.573, 8.897, 9.328], [9.754, 4.069, 3.275], [9.07, 3.33, 7.935], [6.807, 2.468, 5.792], [3.644, 6.028, 5.684], [4.03, 4.681, 9.236], [10.257, 0.729, 7.825], [9.942, 6.342, 7.853], [6.672, 5.062, 0.9], [7.648, 10.489, 6.117], [9.551, 4.797, 0.58], [8.666, 10.088, 1.392], [7.831, 6.19, 3.201], [7.675, 5.465, 9.041], [9.393, 9.053, 9.502], [0.94, 8.624, 8.136], [3.342, 6.668, 0.514]], "O": [[0.312, 0.355, 10.543], [3.574, 3.479, 4.841], [5.673, 7.446, 2.046], [2.775, 3.578, 7.377], [4.122, 3.866, 1.099], [2.398, 1.256, 1.171], [5.981, 9.056, 7.854], [5.271, 6.877, 9.162], [0.309, 6.937, 10.359], [9.493, 6.203, 4.953], [0.335, 0.095, 2.825], [0.511, 10.395, 5.32], [5.87, 4.925, 4.693], [2.517, 1.064, 6.44], [3.085, 7.971, 3.792], [7.92, 0.921, 3.638], [7.775, 5.046, 6.353], [2.812, 6.648, 8.266], [1.48, 8.943, 1.391], [10.48, 6.568, 2.339], [0.007, 2.426, 1.338], [7.204, 7.763, 5.719], [5.068, 0.053, 5.963], [9.373, 1.908, 5.509], [1.586, 4.957, 1.25], [5.463, 4.511, 7.197], [1.257, 2.12, 4.195], [8.561, 1.103, 9.86], [1.463, 2.733, 9.786], [0.523, 3.213, 6.253], [2.724, 10.592, 3.988], [9.615, 8.649, 6.365], [1.228, 7.077, 5.416], [6.381, 9.807, 2.64], [8.639, 9.081, 3.987], [3.905, 1.619, 9.607], [8.034, 7.081, 0.664], [3.695, 5.441, 3.011], [8.076, 2.647, 1.451]], "Si": [[7.794, 1.303, 5.236], [10.074, 2.279, 7.067], [3.229, 5.197, 1.478], [5.303, 8.567, 9.222], [5.546, 1.656, 9.552], [7.945, 10.099, 2.966], [3.767, 6.27, 9.618], [6.892, 6.422, 1.873], [8.216, 8.99, 5.575], [9.795, 0.095, 9.332], [8.766, 5.071, 7.827], [9.475, 3.448, 1.682], [8.074, 5.468, 10.65], [2.787, 7.452, 5.296], [0.245, 5.843, 0.919], [1.17, 0.501, 4.116], [2.614, 8.338, 7.98], [6.436, 4.005, 5.981], [9.472, 5.779, 3.368], [5.549, 8.99, 1.506], [4.115, 4.948, 4.492], [10.426, 7.67, 8.952], [6.185, 10.49, 7.066], [1.132, 1.82, 0.371]]}}, "structure_relaxed_by_dft": {"cubic_cell_side_angstrom": 10.66, "positions_angstrom": {"Al": [[2.885, 8.451, 0.354], [10.405, 7.005, 6.196], [10.458, 3.029, 4.565], [3.653, 5.11, 7.268], [0.216, 9.865, 6.899], [2.976, 3.119, 9.04], [5.904, 4.842, 8.924], [3.989, 0.75, 0.747], [7.671, 1.057, 0.816], [10.646, 9.952, 1.374], [7.465, 6.232, 4.982], [8.044, 8.784, 0.067], [5.851, 3.427, 0.781], [3.403, 10.423, 5.779], [7.732, 2.276, 8.677], [2.711, 9.285, 2.782], [2.366, 2.686, 5.867]], "N": [[6.366, 3.171, 9.61], [3.967, 9.612, 1.432], [3.077, 8.732, 6.415], [6.401, 0.994, 8.282], [6.22, 9.05, 10.588], [5.773, 1.357, 0.64], [3.581, 8.874, 9.325], [9.745, 4.06, 3.265], [9.063, 3.325, 7.948], [6.759, 2.465, 5.677], [3.649, 6.035, 5.682], [4.017, 4.667, 9.215], [10.251, 0.727, 7.826], [9.938, 6.334, 7.845], [6.662, 5.068, 0.907], [7.646, 10.485, 6.099], [9.538, 4.791, 0.578], [8.674, 10.07, 1.387], [7.83, 6.194, 3.206], [7.667, 5.479, 9.03], [9.379, 9.044, 9.49], [0.942, 8.625, 8.145], [3.345, 6.656, 0.511]], "O": [[0.318, 0.346, 10.535], [3.583, 3.482, 4.837], [5.671, 7.448, 2.074], [2.762, 3.585, 7.356], [4.133, 3.866, 1.1], [2.397, 1.269, 1.163], [5.995, 9.064, 7.863], [5.268, 6.853, 9.141], [0.301, 6.926, 10.35], [9.484, 6.175, 4.958], [0.349, 0.099, 2.82], [0.492, 10.395, 5.315], [5.867, 4.951, 4.693], [2.51, 1.07, 6.434], [3.067, 7.967, 3.783], [7.973, 0.907, 3.618], [7.77, 5.024, 6.352], [2.801, 6.642, 8.249], [1.482, 8.934, 1.384], [10.478, 6.562, 2.343], [10.648, 2.411, 1.328], [7.196, 7.75, 5.731], [5.064, 0.043, 5.968], [9.356, 1.922, 5.516], [1.584, 4.947, 1.245], [5.457, 4.496, 7.188], [1.263, 2.132, 4.195], [8.559, 1.094, 9.877], [1.442, 2.728, 9.76], [0.519, 3.22, 6.251], [2.725, 10.587, 3.996], [9.612, 8.635, 6.368], [1.226, 7.066, 5.424], [6.392, 9.815, 2.634], [8.642, 9.05, 3.986], [3.9, 1.621, 9.579], [8.035, 7.079, 0.672], [3.683, 5.441, 3.011], [8.046, 2.649, 1.449]], "Si": [[7.79, 1.306, 5.208], [10.066, 2.277, 7.072], [3.227, 5.189, 1.475], [5.309, 8.55, 9.217], [5.543, 1.673, 9.534], [7.964, 10.073, 2.961], [3.751, 6.253, 9.603], [6.887, 6.42, 1.884], [8.211, 8.975, 5.575], [9.787, 0.088, 9.327], [8.761, 5.065, 7.826], [9.454, 3.444, 1.677], [8.061, 5.466, 10.641], [2.783, 7.449, 5.29], [0.239, 5.831, 0.918], [1.171, 0.509, 4.12], [2.612, 8.335, 7.975], [6.426, 3.995, 5.966], [9.463, 5.768, 3.369], [5.544, 8.984, 1.518], [4.118, 4.958, 4.488], [10.414, 7.663, 8.944], [6.194, 10.497, 7.065], [1.122, 1.819, 0.364]]}}, "run_times": ["melt and quench on the learned potential PET-MAD-S 1.6 (with VASP's single points, to correct its pressure), 6 runs (100 to 103 atoms): 4,998 to 5,965 s each on 4 vCPUs (AMD EPYC, Intel Xeon).", "r²SCAN+rVV10 relaxation in VASP, 6 runs (100 to 103 atoms): 187 to 334 s each on 16 vCPUs (AMD EPYC, Intel Xeon).", "r²SCAN response to a field in VASP, 4 runs (100 to 103 atoms): 355 to 743 s each on 16 vCPUs (AMD EPYC, Intel Xeon).", "r²SCAN+rVV10 force constants in VASP, 4 runs (100 to 103 atoms): 350 to 766 s each on 16 vCPUs (AMD EPYC).", "r²SCAN+rVV10 elastic constants in VASP, 6 runs (100 to 103 atoms): 430 to 991 s each on 16 vCPUs (AMD EPYC, Intel Xeon).", "HSE06 levels in VASP, 4 runs (100 to 103 atoms): 115 to 145 s each on 16 vCPUs (AMD EPYC, Intel Xeon).", "r²SCAN optical spectrum in VASP, 4 runs (100 to 103 atoms): 291 to 448 s each on 16 vCPUs (AMD EPYC, Intel Xeon)."]}